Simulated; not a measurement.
{"formula": "Ba4Nb2O9", "space_group": "P6_3/m", "property": "vacancy", "of": {"defect": "O vacancy", "site": ["O", "6h", 0.4731, 0.0431, 0.25], "charge": 0}, "method": {"name": "r²SCAN supercell, relaxed in a fixed cell", "program": "dft", "known_error": "In 25 pure metals the vacancy's energy was 0.3 eV from the measured one on average and up to 1.1 eV off, and O's in twelve oxides 0.8 eV and up to 1.9; no alloy or metallic compound was checked, and of magnetic compounds only two oxides, whose O vacancies were 0.3 and 0.9 eV too high."}, "notes": ["It is in a supercell of 90 atoms that repeats every 10.5 Å.", "In the compound the chemical potential of O is at most its element's, and wherever it is lower, the vacancy costs less by as much.", "Only the neutral defect was calculated, though in a crystal with a gap a charged one may cost less.", "An element's sites are numbered in the order in which the structure lists them.", "The remaining notes are on the crystal's structure and ground state.", "In a wide-gap oxide of Ti, V, Nb, Ta, Mo or W, the gap in r²SCAN is typically 0 to 15% below the measured edge of absorption, by our tests."], "structure": {"cell": {"a": 6.09, "c": 16.548}, "sites": [["Ba", "2a", 0, 0, 0.25], ["Ba", "2b", 0, 0, 0], ["Ba", "4f", "1/3", "2/3", 0.1352], ["Nb", "4f", "1/3", "2/3", 0.6591], ["O", "6h", 0.4731, 0.0431, 0.25], ["O", "12i", 0.1102, 0.3554, 0.6088]], "relaxed_in": "r²SCAN", "starting_structure": "a calculated one from the Materials Project"}, "values": {"formation_energy_with_its_atom_put_in_its_element_eV": 5.72, "the_same_with_no_atom_moved_eV": 6.1, "element_as": "O₂ molecules", "change_of_net_moment_muB": 0.0}, "ground_state": {"method": "r²SCAN", "program": "dft", "energy_above_hull_meV_per_atom": 0, "magnetic_order": "none"}, "notes_on_the_results": {"notes": ["Of the sites that DFT relaxed, the cheapest is O1.", "Relaxing moves the nearest atoms: 2 Nb by 0.04 Å inwards on average.", "The crystal's gap in r²SCAN is 4.12 eV, and the vacancy leaves 2.0 electrons in it, about 2.7 eV above the valence band.", "A learned potential (PET-OMat) gave DFT its first guesses. It also pushed the atoms around this vacancy to look for other minima, and the lowest that it reached in that way led DFT to the same energy as another starting structure. From the undistorted crystal, DFT reached the same energy. Also relaxed: O2, 0.17 eV higher (its largest move is O's 1.91 Å, its tightest new contact is Ba–O at 2.61 Å and its highest filled level lies about 2.7 eV above the valence band)."]}, "run_times": {"this_property": ["The learned potential PET-OMat, relaxations of a supercell with a vacancy (89 atoms, 2 defect positions): 4.7 min on 16 vCPUs (Intel Xeon).", "r²SCAN relaxation in a fixed cell, 7 runs (2×2×2 k-mesh): from 7.4 min (89 atoms, 9 steps) to 33 min (89 atoms, 25 steps) on 16 vCPUs, summing to 1.9 h.", "r²SCAN single point, 15 runs (89 atoms): from 47 s (2×2×2 k-mesh) to 6.8 min (2×2×2 k-mesh, spin-polarised) on 16 vCPUs, summing to 64 min.", "r²SCAN single point, 2 runs (30 atoms): 10 s (24 k-points) and 14 s (54 k-points) on 4 vCPUs (AMD EPYC).", "Together these used 48 vCPU-hours.", "Its runs, timed or not, include those on the perfect crystal, but not any shared ones behind its element's energy."]}}